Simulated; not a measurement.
{"formula": "PtZn2Al6", "space_group": "Immm", "property": "surface energy and work function", "of": {"face": "(0 0 1)", "termination": "ZnAl2, with PtAl2 at 2.07 Å beneath it as cut"}, "method": {"name": "r²SCAN on a slab", "program": "dft", "known_error": "In our r²SCAN tests, work functions were 0.2 eV too low on average and up to 0.7 (37 faces of 16 crystals), and five elements' mean surface energies within 21% of measurement; compounds' are untested."}, "notes": ["The surface stress is rough: in our test on one face of a metal, it went from 0.8 to 1.9 N/m with the mesh and the thickness.", "The cut breaks 16.2 Al–Al (2.98 Å) and 16.2 Zn–Al (2.56 Å) bonds per nm², for the two new faces together.", "The slab is bare and stoichiometric. A learned potential (PET-OMat) chose its cut and starting positions, from which r²SCAN relaxed it. A reconstruction may have been missed, and no other thickness was tried.", "The values leave out spin–orbit coupling."], "structure": {"cell": {"a": 4.166, "b": 5.91, "c": 12.523}, "sites": [["Pt", "2a", 0, 0, 0], ["Zn", "4i", 0, 0, 0.3324], ["Al", "4h", 0, 0.2524, 0.5], ["Al", "8l", 0, 0.2485, 0.1646]], "relaxed_in": "r²SCAN", "starting_structure": "a guess, made by putting other elements into another crystal's structure, and relaxing or resizing it with learned potentials", "slab": {"atoms": 27, "thickness_A": 18.8, "surface_cell": {"a": 4.17, "b": 5.91, "gamma": 90.0}}}, "values": {"surface_energy_J_per_m2": 1.24, "work_function_eV": 4.51, "tensile_surface_stress_averaged_over_directions_N_per_m": 1.0, "outer_atoms_move_out_from_slab_middle_A": {"Al": -0.03, "Zn": 0.12}}, "ground_state": {"method": "r²SCAN", "program": "dft", "energy_above_hull_meV_per_atom": 0, "magnetic_order": "none"}, "run_times": {"this_property": ["The learned potential PET-OMat, first guess at the structure, which DFT may not use (9 atoms): 10 s on 4 vCPUs (Intel Xeon).", "The learned potential PET-OMat, screening and relaxations of candidate slabs, 4 runs (at most 112 atoms): from 35 s (1 face) to 6.2 min (14 faces) on 16 vCPUs, summing to 9.9 min.", "r²SCAN relaxation in a fixed cell, 3 runs (cell with vacuum): from 16 s (27 atoms, 63 k-points, 4 steps) to 65 s (54 atoms, 25 k-points, 5 steps) on 16 vCPUs (AMD EPYC), summing to 1.7 min.", "r²SCAN single point, 6 runs: from 20 s (27 atoms, 130 k-points, cell with vacuum) to 2.1 min (54 atoms, 56 k-points, cell with vacuum) on 16 vCPUs, summing to 5.2 min.", "Together these used 4.5 vCPU-hours.", "These runs were for 3 cuts of its faces together."]}}